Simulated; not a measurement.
{"formula": "Ba3In8Ge3", "space_group": "Immm", "property": "electric field gradients and quadrupole couplings", "method": {"name": "r²SCAN", "program": "dft", "known_error": "In our tests on 74 crystals, 83 quadrupole couplings of various elements lay typically 10% from the measured ones, and within 25% four times in five, though small ones can be far off."}, "notes": ["The gradients are for atoms at rest. Vzz is the tensor's principal value of largest size. A coupling is the size of eQVzz/h, for the isotope's tabulated quadrupole moment Q (Stone, IAEA, INDC(NDS)-0833, 2021). A site's number counts its element's sites in the structure's order.", "Spin–orbit coupling is left out, which can move the gradients at and beside In. In our tests it moved some heavy elements' by next to nothing, and Bi's in Bi₂Se₃ by over half."], "caution": "Some of these results are doubtful; see the notes after them.", "values": {"sites": {"Ba1": {"Vzz_1e21_V_per_m2": -2.51, "asymmetry": 0.45, "isotope": "137Ba", "quadrupole_coupling_size_MHz": 14.3, "highest_NQR_line_MHz": 7.41}, "Ba2": {"Vzz_1e21_V_per_m2": 3.38, "asymmetry": 0.01, "isotope": "137Ba", "quadrupole_coupling_size_MHz": 19.3, "highest_NQR_line_MHz": 9.64}, "In1": {"Vzz_1e21_V_per_m2": -7.88, "asymmetry": 0.15, "Vzz_axis": "at 56° to its shortest bond (to In)", "isotope": "115In", "quadrupole_coupling_size_MHz": 147, "highest_NQR_line_MHz": 24.5}, "In2": {"Vzz_1e21_V_per_m2": 2.33, "asymmetry": 0.59, "Vzz_axis": "at 23° to its shortest bond (to Ge)", "isotope": "115In", "quadrupole_coupling_size_MHz": 43.5, "highest_NQR_line_MHz": 7.04}, "Ge1": {"Vzz_1e21_V_per_m2": 10.9, "asymmetry": 0.52, "isotope": "73Ge", "quadrupole_coupling_size_MHz": 51.9, "highest_NQR_line_MHz": 8.45}, "Ge2": {"Vzz_1e21_V_per_m2": 8.69, "asymmetry": 0.68, "isotope": "73Ge", "quadrupole_coupling_size_MHz": 41.2, "highest_NQR_line_MHz": 6.6}}}, "structure": {"cell": {"a": 5.074, "b": 11.286, "c": 13.924}, "sites": [["Ba", "2a", 0, 0, 0], ["Ba", "4i", 0, 0, 0.3274], ["In", "8l", 0, 0.2753, 0.1364], ["In", "8l", 0, 0.3694, 0.3387], ["Ge", "2d", 0.5, 0, 0.5], ["Ge", "4h", 0, 0.2166, 0.5]], "relaxed_in": "r²SCAN", "starting_structure": "a calculated one from the Alexandria database"}, "ground_state": {"method": "r²SCAN", "program": "dft", "energy_above_hull_meV_per_atom": 128, "magnetic_order": "none"}, "notes_on_the_results": {"notes": ["By Löwdin's projections, In1's p orbital along the axis of Vzz holds 0.70 electrons, and the two across it 0.58 each on average; In2's p orbital along the axis of Vzz holds 0.64 electrons, and the two across it 0.70 each on average. These counts move charge from anions to cations, so they compare only between sites with like neighbours, and to about 0.03 electron. In our tests an imbalance of under 0.2 electron followed the gradient poorly.", "At Ba1, Ba2, Ge1 and Ge2, a coarser mesh of k-points may change the gradient by up to a quarter, or by 0.04 × 10²¹ V/m² where it is small."]}, "run_times": {"this_property": ["r²SCAN single point with electric field gradients, 2 runs (14 atoms): 15 s (288 k-points) and 27 s (640 k-points) on 16 vCPUs (Intel Xeon).", "r²SCAN single point (14 atoms, 288 k-points): 28 s on 16 vCPUs (Intel Xeon).", "Together these used 19 vCPU-minutes."]}}